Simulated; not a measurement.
{"formula": "Ti3V2O9", "space_group": "C2/c", "property": "magnetic ordering temperature, exchange couplings and magnons", "method": {"name": "r²SCAN+U (U = 1.4 eV on Ti and 1 eV on V) fit to collinear orders' energies, with a classical Monte Carlo", "program": "The DFT code and UppASD 6.0.2", "known_error": "On oxides and fluorides with a U it was mostly too low, and came within a quarter of the measured ordering temperature for 7 of 9 in our first test but only 1 of 11 in a second, where it gave 0.1 to 2 times the measured one, and it was far too high for a ferromagnetic iodide."}, "notes": ["The couplings are from the energies of collinear orders, with the relaxed crystal held. 25 runs were made, in cells of up to 56 atoms. The k-meshes have 18 to 36 points.", "The magnons are from linear spin-wave theory without anisotropy.", "The Curie–Weiss temperature is much rougher than an ordering temperature, and can have the wrong sign where couplings compete.", "A coupling's neighbours are the number of such pairs that an atom of its first site has, on average.", "With the same couplings, quantum spins S would have mean-field and Curie–Weiss temperatures (S + 1)/S times as large as these classical ones.", "With a U the couplings and magnons may still be too strong. Classical spins order too low, which can hide that in the temperature.", "The remaining notes are on the crystal's structure and ground state.", "In our tests on oxides, the gap in r²SCAN with a U missed measured ones by 0.5 eV on average, and was about as often too wide as too narrow.", "r²SCAN+U can choose the wrong magnetic order, or give one to a crystal that really has none."], "structure": {"cell": {"a": 16.96, "b": 5.032, "c": 7.075, "beta": 105.66}, "sites": [["Ti", "4a", 0, 0, 0], ["Ti", "8f", 0.2156, 0.0027, 0.076], ["V", "8f", 0.0749, 0.5004, 0.3953], ["O", "4e", 0, 0.8206, 0.25], ["O", "8f", 0.0442, 0.3402, 0.1261], ["O", "8f", 0.1082, 0.1436, 0.521], ["O", "8f", 0.1767, 0.33, 0.9332], ["O", "8f", 0.2263, 0.1734, 0.3209]], "relaxed_in": "r²SCAN+U (U = 1.4 eV on Ti and 1 eV on V)", "starting_structure": "a calculated one from the Open Quantum Materials Database"}, "values": {"neel_temperature_K": 59, "mean_field_temperature_K": 98, "curie_weiss_temperature_K": 43, "model_keeps_the_order": true, "magnon_bandwidth_meV": 43, "fastest_magnon_speed_km_per_s": 6.3, "slowest_magnon_speed_km_per_s": 3.6, "mean_spins_with_what_they_induce_μB": {"V": 2.0}, "chief_couplings": [{"pair": "V–V", "distance_Å": 2.8, "neighbours": 1, "spins": "opposed", "J_meV": 2.5}, {"pair": "V–V", "distance_Å": 3.27, "neighbours": 1, "spins": "opposed", "J_meV": -5.6}, {"pair": "V–V", "distance_Å": 3.54, "neighbours": 2, "spins": "parallel", "J_meV": 8.6}, {"pair": "V–V", "distance_Å": 5.03, "neighbours": 2, "spins": "parallel", "J_meV": 0.48}, {"pair": "V–V", "distance_Å": 5.48, "neighbours": 1, "spins": "opposed", "J_meV": -0.7}, {"pair": "V–V", "distance_Å": 6.0, "neighbours": 1, "spins": "opposed", "J_meV": -1.4}, {"pair": "V–V", "distance_Å": 6.25, "neighbours": 1, "spins": "opposed", "J_meV": -2.0}, {"pair": "V–V", "distance_Å": 6.25, "neighbours": 1, "spins": "opposed", "J_meV": 0.3}, {"pair": "V–V", "distance_Å": 7.44, "neighbours": 1, "spins": "opposed", "J_meV": -0.21}]}, "ground_state": {"method": "r²SCAN+U", "program": "dft", "energy_above_hull_meV_per_atom": 14, "magnetic_order": "antiferromagnetic"}, "notes_on_the_results": {"notes": ["They are fitted to E = −Σ J e·e over pairs of unit vectors, so a positive J favours parallel spins. There are 15 couplings, out to 7.4 Å, which take in those of longer bonds. Of the couplings, 6 are too small to tell from none, and taken as none. The fit has no separate term for 2 bonds within that reach. The fit misses the energies by 0.13 meV per spin, where those energies span 27 meV per spin.", "All of one atom's couplings add up to: V +25.3 meV. In such a sum each counts as positive where it favours this order. In the model, parallel spins lie 7.1 meV per spin above this order, with the structure held.", "In the model this order is stable against every small turn, so no spiral, canting or other order lies lower."]}, "run_times": {"this_property": ["r²SCAN+U single point, 25 runs (spin-polarised): from 10 s (28 atoms, 36 k-points) to 54 s (56 atoms, 24 k-points) on 16 vCPUs (AMD EPYC), summing to 14 min.", "UppASD, classical Heisenberg Monte Carlo temperature scan with the model's ground state and spin waves (4 spins and 22 couplings per cell, supercells of some thousands of spins): 15 s on 16 vCPUs (AMD EPYC).", "Together these used 3.8 vCPU-hours."]}}